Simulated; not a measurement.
{"formula": "CaNi4O8", "space_group": "R-3m", "property": "a calculation that gave no result", "of": {"calculation": "a search for hops in a learned potential", "settings": {"ion": "Ca", "by": "vacancy"}}, "method": {"name": "a search for hops in a learned potential, for the crystal as relaxed in r²SCAN+U (U = 2.4 eV on Ni)", "program": "UPET 0.3.1, and the DFT code"}, "notes": ["The remaining notes are on the crystal's structure and ground state.", "In our tests on oxides of divalent Mn or Ni, the gap in r²SCAN with a U was mostly too narrow, by up to 1.8 eV.", "r²SCAN+U can choose the wrong magnetic order, or give one to a crystal that really has none."], "structure": {"cell": {"a": 5.662, "c": 16.746}, "sites": [["Ca", "3a", 0, 0, 0], ["Ni", "3b", 0, 0, 0.5], ["Ni", "9d", 0.5, 0, 0.5], ["O", "6c", 0, 0, 0.2233], ["O", "18h", 0.1557, 0.8443, 0.1073]], "relaxed_in": "r²SCAN+U (U = 2.4 eV on Ni)", "starting_structure": "a calculated one from the Materials Project"}, "ground_state": {"method": "r²SCAN+U", "program": "dft", "energy_above_hull_meV_per_atom": 24, "magnetic_order": "antiferromagnetic"}, "notes_on_the_results": {"notes": ["No barrier is given for Ca by vacancies in all three directions, since the search in the learned potential failed to reach the saddle of a hop that may decide the barrier. So DFT had no sound path to calculate. The search ran in the learned potential PET-OMat, in a supercell of 104 atoms that repeats every 11.3 Å, with the crystal's lattice held. The vacancy and its saddles were then relaxed again in a cell of 312 atoms (12.9 Å), whose energies are given. The potential has no notion of charge. Energies are counted from the vacancy's lowest form. The lowest hops are one of 5.66 Å along a, with its saddle at 1.08 eV; one of 8.60 Å along ⟨2 −2 1⟩, at 5.69 eV. Of 3 candidate hops, 2 were followed to a saddle. As the potential relaxes them, without DFT, the hops that it followed to a saddle cross the crystal in all three directions at 5.69 eV, which is at best an upper limit. That figure doesn't count as a value. Halfway along, and roughly relaxed by the potential in the smaller cell, one hop whose saddle wasn't reached lies at 2.97 eV. The search broke down there, so that is no result. Its band had its highest image at 6.07 eV when given up, which is no result either. Every barrier, place, length and energy here, but the perfect crystal's, comes from structures that the learned potential relaxed and DFT didn't. Fixed settings of the search for hops, unless a run says otherwise: BFGS relaxes the defect's forms to 0.015 eV/Å or for 150 steps, whichever comes first. Each hop is first relaxed halfway along, in up to 5 of the roomiest ways past the atoms in between. Only hops that may bear on a barrier, and a few more, get a band, by one of those ways. Another way gets one only if its middle lies below that band's top, so a lower way can be missed. A band starts with 5 to 9 images between its ends, and has springs of 1 eV/Å² and the improved tangent. FIRE moves it to 0.3 eV/Å or for 25 steps, and then, with its top image climbing and looser limits for the others, to 0.04 eV/Å or for 80 steps. A band that passes a resting place is split there. A top image that hasn't settled is then moved on its own, by BFGS. A hop is given up if its ends relax to other places, if over 0.12 eV/Å is left on its top image, or if an atom jumps over 2.2 Å between images. In a larger cell BFGS relaxes each form and saddle to 0.01 eV/Å or for 110 steps, with a saddle kept from moving along its unstable mode, or along its band if none is found. It counts as lost there if its fastest atom's distance to one of its 4 nearest neighbours changes by over 0.3 Å. Any band still running 120 minutes into the search is stopped, and so is any relaxation at 180 minutes. Fixed settings of the denser bands in PET-OMat: up to 12 hops that still have no saddle, and may decide the easiest path or the barrier that was asked for, get such bands from two starts, and keep the lower. Those have 7 to 35 images between their ends, whatever number the run has set, and springs of 5 eV/Å². FIRE moves them whole for up to 250 steps, and only then do their top images climb, by BFGS. They are given up 220 minutes into the search, and in this potential the search's other two limits on time are 180 minutes longer than usual. In the supercell the potential has 1.03 eV for the saddle that limits its own easiest path, and on the same structures, with no atom moved, a second potential, MACE-MPA-0, has 0.63 eV."]}, "run_times": {"this_calculation": ["The learned potential PET-OMat, relaxations and nudged elastic bands for a vacancy's hops, then single points of the smaller cell in MACE-MPA-0 (103 atoms, at least 2 paths, minima and saddles relaxed again with 311 atoms): 3.3 h on 16 vCPUs (AMD EPYC)."]}}